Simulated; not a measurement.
{"formula": "GdCu4Au", "space_group": "F-43m", "property": "plasma frequency and Fermi velocity", "method": {"name": "r²SCAN", "program": "The DFT code and BoltzTraP2 26.3.1", "known_error": "In our tests on 28 metals, its plasma frequencies missed the measured ones by 13% in the median and were mostly too high, most of all in the magnets Fe and FeSn, at 1.7 and 2.6 times the measured."}, "notes": ["BoltzTraP2 interpolated the bands from 195 irreducible k-points. The sums over the Fermi surface are at 300 K, without spin–orbit coupling. The plasma frequency is Drude's, unscreened. All electrons are taken to have one mean free path λ, which isn't calculated. Correlations that make electrons heavier are left out.", "These are the figures of the magnetic order that is given, and can change much with that order.", "The remaining notes are on the crystal's structure and ground state.", "r²SCAN can choose the wrong magnetic order in a metal."], "caution": "The crystal's structure or ground state is in some doubt; see the notes after the results.", "structure": {"cell": {"a": 7.096}, "sites": [["Gd", "4a", 0, 0, 0], ["Cu", "16e", 0.6239, 0.6239, 0.6239], ["Au", "4c", 0.25, 0.25, 0.25]], "relaxed_in": "r²SCAN", "starting_structure": "a calculated one from the Materials Project"}, "values": {"plasma_frequency_eV": 3.95, "rms_fermi_velocity_1e5_m_per_s": 4.24, "resistivity_times_mean_free_path_1e-16_ohm_m2": 15.2, "spin_polarisation_of_current_percent": -5}, "ground_state": {"method": "r²SCAN", "program": "dft", "energy_above_hull_meV_per_atom": 0, "magnetic_order": "ferromagnetic", "kind_of_order_is_decided_in_this_method": false}, "notes_on_the_results": {"notes": ["The mean plasma frequency is 2.72 eV for the majority spin and 2.87 eV for the minority spin, which add in squares. In these sums the two spins have 0.18 and 0.31 states per eV and atom, with root-mean-square velocities of 4.82 and 3.86 × 10⁵ m/s. With one relaxation time, the current's spin polarisation is 5%, in favour of the minority spin.", "The remaining notes are on the crystal's structure and ground state.", "The magnetic order is undecided, since the lowest states are too close to rank with confidence.", "A further run with spin–orbit coupling ended with markedly other moments than the ground state's, which may or may not be the coupling's doing."]}, "run_times": {"this_property": ["r²SCAN single point with band energies, 2 runs (6 atoms, 1,024 k-points, spin-polarised): 24 s (bands at 35 k-points) and 25 s (bands at 84 k-points) on 4 vCPUs (AMD EPYC).", "r²SCAN single point with band energies, 3 runs (6 atoms, 1,024 k-points, spin-polarised): from 18 s (bands at 195 k-points) to 25 s (bands at 320 k-points) on 16 vCPUs (AMD EPYC), summing to 66 s.", "BoltzTraP2, band interpolation and Boltzmann transport, 3 runs (6 atoms, 6 bands): from 11 s (35 irreducible k-points) to 12 s (195 irreducible k-points) on 4 vCPUs (AMD EPYC), summing to 35 s.", "Together these used 23 vCPU-minutes."]}}